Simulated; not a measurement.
{"step": "HCl* + O* → OH* + Cl*", "face": "RuAl(100)", "about": "Part of a network of reactions for the thermal atomic layer deposition of RuAl on itself. The slab was cut from the crystal at rev-vdW-DF2's lattice (a = 2.993 Å), and is 8.8 Å thick, with its lowest 57% of atoms held and Al outermost. In rev-vdW-DF2 it had the lowest surface energy of 8 endings of 5 low-index faces that aren't polar, each in its smallest cell, at chemical potentials midway between those of the film's equilibria with its two neighbouring solids. In rev-vdW-DF2's tests of this slab with Cl, CO and an adatom, a finer k-mesh than the energies' moved an energy of adsorption by up to 0.02 eV (0.9%), a wider cell (where the site was the same) by 0.02 eV (0.9%), and more held layers by 0.02 eV (1.2%), where the percentages are of those energies' mean size.", "method": "Plane-wave PAW DFT in our DFT code. rev-vdW-DF2 made the structures and vibrations, from starts that learned potentials proposed, and r²SCAN+rVV10, optB88-vdW and RPBE are single points on those structures. optB88-vdW is close kin to rev-vdW-DF2, so their agreement shows little, and RPBE has no dispersion, so it binds large fragments too weakly. A star marks what is adsorbed. Each fragment is alone in its cell on a clean face, where a film that grows is crowded and rough. Energies are electronic, with no zero-point energy unless they say so. The slab is Al48Ru36, with its lowest 48 atoms held, in a cell of 1.07 nm² by 25 Å, with a dipole correction. Its k-mesh is 2×2 shifted for structures and 3×3 for energies, which are extrapolated from a Gaussian smearing of 0.2 eV. Each energy had a search for lower electronic states. rev-vdW-DF2's also tested for a magnet, and the other methods have spin only where it found one. Wavenumbers are with the slab held still, so by the reduced mass the stretch of a bond to one of its atoms is too low, by up to about half where that atom is much the lighter. Reactants and products are each at their lowest found, and apart, from runs that aren't among those timed here. Atoms count as bonded within 1.22 times the sum of their covalent radii plus 0.1 Å, and hollows of different stacking aren't told apart.", "search": "The learned potential PET-MAD began 36 scans and 80 guesses with the bonds half made, and refined the lowest, which it also tried at 24 other places. Another learned potential climbed from 32 copies of the lowest tops. DFT tried 2 of the lowest paths, and a lower one may exist. Moves between sites and conformers are taken to be faster than the step. One calculator jumped between all these structures, which is the likely cause of any warning on its trajectory's energy.", "known_errors": ["Against 15 barriers of small molecules on Ru, Rh, Ir and NiAl, derived from measurements (three are those of functionals that match molecular beams, one of them RPBE), the mean absolute error was 0.41 eV (46% of the mean size) in rev-vdW-DF2, 0.50 (55%) in r²SCAN+rVV10, 0.35 (39%) in optB88-vdW and 0.16 (18%) in RPBE. On average rev-vdW-DF2 put the 7 from the gas 0.56 eV (77%) too low, the 5 splittings on the surface 0.29 eV (31%) too low and the 3 recombinations 0.28 eV (22%) too high. In rev-vdW-DF2, 29 differences between them of over 0.2 eV (0.87 on average) were 58% off, and 86% had the right sign. So rev-vdW-DF2 missed our pass mark (0.2 eV and 25%, with differences under 50% off and 85% right in sign). RPBE met it. Trends between faces are barely tested. No measured case had a halogen, a precursor or a large ligand, or was on Mo or a silicide.", "A random 162 steps were searched again on PET-MAD alone, about three times as hard and from another seed. In rev-vdW-DF2 its top was over 0.1 eV lower (about 14% of a typical barrier) in 24, and that much higher in 11. Only 10 of the lower ones were converged saddles that lead to the products, and those were at most 0.5 eV lower.", "As a test of the program alone, VASP made r²SCAN+rVV10 single points on the same structures for 1099 steps of smaller fragments without spin. Its barriers differed from our DFT code's by a mean 0.004 eV (0.6% of their mean size), and by at most 0.03."], "outcome": "The top is a saddle that was converged on DFT's forces, with a negative curvature along its mode. DFT relaxations from its two sides gave the structures before and after it. Those could stop at 0.05 eV/Å, so either may be a shelf and no true minimum.", "top_above_the_reactants_eV": {"rev-vdW-DF2": 0.12, "r²SCAN+rVV10": 0.1, "optB88-vdW": 0.11, "RPBE": 0.13, "range": "0.03 eV, 26% of their mean size (0.02 eV without RPBE)"}, "reaction_energy_eV": {"rev-vdW-DF2": -1.9, "r²SCAN+rVV10": -2.02, "optB88-vdW": -1.9, "RPBE": -1.9, "range": "0.12 eV, 6% of their mean size (0.12 eV without RPBE)", "signs": "agree"}, "rates": {"about": "By transition-state theory, at kT/h over the highest in free energy of the top and the two sides, with no tunnelling, diffusion or count of equivalent paths. Where two fragments meet, a constant is per site, and is to be multiplied by both coverages. The adsorbate's atoms vibrate harmonically on a rigid slab, with imaginary modes and those under 50 cm⁻¹ raised to that, which understates the entropy of what is loosely bound.", "°C": [200, 300, 400], "forward": {"rev-vdW-DF2_zero_point_change_to_the_top_eV": 0.0, "rev-vdW-DF2_prefactor_over_the_top_at_300_°C_per_s": "1.3e+13", "log10_rate_constant_per_s": {"rev-vdW-DF2": [11.8, 12.0, 12.2], "r²SCAN+rVV10": [12.0, 12.2, 12.4], "optB88-vdW": [11.9, 12.1, 12.3], "RPBE": [11.6, 11.9, 12.1], "range": [0.4, 0.3, 0.3], "range_without_RPBE": [0.2, 0.2, 0.2]}}, "backward": {"rev-vdW-DF2_zero_point_change_to_the_top_eV": -0.11, "rev-vdW-DF2_prefactor_over_the_top_at_300_°C_per_s": "8.2e+13", "log10_rate_constant_per_s": {"rev-vdW-DF2": [-6.4, -2.8, -0.3], "r²SCAN+rVV10": [-7.5, -3.7, -1.0], "optB88-vdW": [-6.4, -2.7, -0.2], "RPBE": [-6.6, -2.9, -0.4], "range": [1.1, 1.0, 0.8], "range_without_RPBE": [1.1, 1.0, 0.8]}}}, "in_rev-vdW-DF2": {"apart": {"HCl*": "no bond to the slab", "O*": "O to 2 Al", "Cl*": "Cl to 1 Al", "OH*": "O to 2 Al"}, "along_the_path": {"before": {"eV_against_the_top_on_the_structures_mesh": -0.07, "parting_Cl1–H2_Å": 1.3, "forming_H2–O3_Å": 4.3, "bonded": "O to 2 Al"}, "top": {"eV_against_the_top_on_the_structures_mesh": 0.0, "parting_Cl1–H2_Å": 1.3, "forming_H2–O3_Å": 4.09, "bonded": "O to 2 Al"}, "after": {"eV_against_the_top_on_the_structures_mesh": -2.16, "parting_Cl1–H2_Å": 2.39, "forming_H2–O3_Å": 0.98, "bonded": "Cl to 1 Al; O to 2 Al"}}, "at_the_top": {"bonds_to_the_slab_Å": {"O3–Al(s)": [1.78, 1.79]}, "own_bonds_Å": {"Cl1–H2": 1.3}, "bader_charge_e": -1.64, "bader_charges_e": {"Cl1": -0.31, "H2": 0.28, "O3": -1.6}, "work_function_eV": {"clean": 3.36, "with_it": 3.68}, "largest_move_of_a_slab_atom_Å": 0.22, "wavenumbers_cm-1": "174i 22 39 57 95 174 505 519 2752", "structure_Å": "Cl1 0.00 0.00 3.00; H2 0.87 -0.95 2.80; O3 -2.89 -1.59 1.33; Al(s) -4.02 -0.82 0.18; Al(s) -1.76 -2.33 0.17"}}, "run_times": ["a search for a fragment's poses with the learned potential PET-MAD (86 atoms): 127 s on 16 vCPUs (AMD EPYC).", "a search for a step's saddles with the learned potential PET-MAD (87 atoms): 3,474 s on 16 vCPUs (AMD EPYC).", "rev-vdW-DF2 search for a saddle and its ends in our DFT code, with the learned potential PET-MAD choosing the steps, 2 runs (87 atoms): 477 to 2,069 s each on 16 vCPUs (AMD EPYC).", "rev-vdW-DF2 relaxation of a slab in our DFT code (84 atoms): 28 s on 16 vCPUs (AMD EPYC).", "rev-vdW-DF2 single point on a slab in our DFT code, with a search for lower electronic states, 3 runs (84 to 87 atoms): 19 to 312 s each on 16 vCPUs (AMD EPYC, Intel Xeon).", "r²SCAN+rVV10 single point on a slab in our DFT code, with a search for lower electronic states, 2 runs (84 to 87 atoms): 89 to 152 s each on 16 vCPUs (AMD EPYC).", "optB88-vdW single point on a slab in our DFT code, with a search for lower electronic states, 2 runs (84 to 87 atoms): 42 to 48 s each on 16 vCPUs (AMD EPYC).", "RPBE single point on a slab in our DFT code, with a search for lower electronic states, 2 runs (84 to 87 atoms): 21 to 38 s each on 16 vCPUs (AMD EPYC).", "searches for saddles and their ends with a learned potential, and not DFT (87 atoms): 37 s on one shared H100.", "rev-vdW-DF2 force constants of an adsorbate by finite differences in our DFT code (87 atoms): 306 s on 16 vCPUs (AMD EPYC)."]}